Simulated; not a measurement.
{"formula": "SrBi2Te4", "space_group": "R-3m", "property": "electric field gradients and quadrupole couplings", "method": {"name": "r²SCAN+rVV10", "program": "dft", "known_error": "In our tests on 74 crystals, 83 quadrupole couplings of various elements lay typically 10% from the measured ones, and within 25% four times in five, though small ones can be far off."}, "notes": ["The gradients are for atoms at rest. Vzz is the tensor's principal value of largest size. A coupling is the size of eQVzz/h, for the isotope's tabulated quadrupole moment Q (Stone, IAEA, INDC(NDS)-0833, 2021, and for Bi arXiv:2503.19488). A site's number counts its element's sites in the structure's order. The gradients are calculated with harder PAW data than usual, which can change the gradients at elements other than Bi by about a tenth.", "Spin–orbit coupling is left out, which can move the gradients at and beside Bi and Te. In our tests it moved some heavy elements' by next to nothing, and Bi's in Bi₂Se₃ by over half.", "The remaining notes are on the crystal's structure and ground state.", "Without spin–orbit coupling, the gap in r²SCAN+rVV10 of a compound of Pb, Bi or Po can be far wider than the real one, as it is in PbTe and Bi₂Te₃.", "With spin–orbit coupling a gap in r²SCAN+rVV10 is usually too narrow, so it needn't be nearer the real one than the gap without."], "structure": {"cell": {"a": 4.482, "c": 43.178}, "sites": [["Sr", "3a", 0, 0, 0], ["Bi", "6c", 0, 0, 0.4273], ["Te", "6c", 0, 0, 0.1322], ["Te", "6c", 0, 0, 0.2864]], "relaxed_in": "r²SCAN+rVV10", "starting_structure": "a calculated one, made by putting other elements into a structure from the Materials Project or the Crystallography Open Database and relaxing it with the learned potential PET-OMat"}, "values": {"sites": {"Sr": {"Vzz_1e21_V_per_m2": -1.5, "asymmetry": 0.0, "isotope": "87Sr", "quadrupole_coupling_size_MHz": 11.0, "highest_NQR_line_MHz": 1.84}, "Bi": {"Vzz_1e21_V_per_m2": 3.73, "asymmetry": 0.0, "Vzz_axis": "along c", "isotope": "209Bi", "quadrupole_coupling_size_MHz": 38.0, "highest_NQR_line_MHz": 6.34}, "Te1": {"Vzz_1e21_V_per_m2": -10.1, "asymmetry": 0.0}, "Te2": {"Vzz_1e21_V_per_m2": 7.43, "asymmetry": 0.0}}}, "ground_state": {"method": "r²SCAN+rVV10", "program": "dft", "energy_above_hull_meV_per_atom": 39, "magnetic_order": "none"}, "notes_on_the_results": {"notes": ["By Löwdin's projections, Bi's p orbital along the axis of Vzz holds 0.83 electrons, and the two across it 0.85 each on average. These counts move charge from anions to cations, so they compare only between sites with like neighbours, and to about 0.03 electron. In our tests an imbalance of under 0.2 electron followed the gradient poorly."]}, "run_times": {"this_property": ["r²SCAN+rVV10 single point with electric field gradients (7 atoms, 169 k-points, 800 eV cutoff): 39 s on 4 vCPUs (AMD EPYC).", "r²SCAN+rVV10 single point (7 atoms, 169 k-points): 16 s on 4 vCPUs (AMD EPYC).", "Together these used 3.7 vCPU-minutes."]}}